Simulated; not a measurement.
{"formula": "Zr2CoCu", "space_group": "P2_1/m", "property": "magnetic ground state among collinear orders", "method": {"name": "r²SCAN", "program": "dft", "known_error": "On metals of V to Ni other than oxides and halides in our tests, it told rightly whether a magnet has a net moment or is an antiferromagnet in 82 of 96, made strong magnets' net moments 14% too large on average, and gave moments to 13 of 22 that have no magnetic order. Its competing phases and elements may have used any of our builds. Put on one zero, their energies agreed within 0.13 meV per atom in nine of ten, but about one magnetic run in fifty ended in another state."}, "notes": ["The moments are spins alone, and a site's is that within a sphere whose radius is about 0.4 of its atom's shortest bond.", "A label such as Zr1 counts that element's sites, in the structure's order.", "r²SCAN puts the magnetic metals Cr, Fe and Co too low in energy beside many of their compounds, so one that has been made can seem unstable, most of all where that element is among its competing phases.", "Plain r²SCAN's moments in the antiferromagnetic metals that we tested were about right where the measured ones are large, but 1 to 2 μB too high where those are about 2 μB or less. Plain r²SCAN also gives moments, small or large, to many metals that have no magnetic order."], "caution": "Some of these results are doubtful; see the notes after them.", "structure": {"cell": {"a": 5.419, "b": 4.131, "c": 6.563, "beta": 113.13}, "sites": [["Zr", "2e", 0.2125, 0.25, 0.4254], ["Zr", "2e", 0.2329, 0.25, 0.9137], ["Co", "2e", 0.6595, 0.25, 0.294], ["Cu", "2e", 0.6708, 0.25, 0.8001]], "relaxed_in": "r²SCAN", "starting_structure": "a calculated one from the Open Quantum Materials Database"}, "values": {"magnetic_order": "antiferromagnetic", "kind_of_order_is_decided_in_this_method": true, "net_moment_μB_per_formula_unit": 0.0, "site_moments_μB": {"Zr1": [0.08, -0.08], "Zr2": [0.03, -0.03], "Co": [0.75, -0.75]}, "list_of_orders": [{"order": "the ground state's order (spins opposed in all of the Co–Co pairs at 4.11 Å, none at 4.13 Å, all at 4.17 Å and none at 4.27 Å)", "energy_meV_per_magnetic_atom": -11.3}, {"order": "spins opposed in all of the Co–Co pairs at 4.11 Å, none at 4.13 Å, all at 4.17 Å and all at 4.27 Å", "energy_meV_per_magnetic_atom": -5.0}, {"order": "spins opposed in all of the Co–Co pairs at 4.11 Å, none at 4.13 Å, none at 4.17 Å and none at 4.27 Å (0.5 μB on Co)", "energy_meV_per_magnetic_atom": -1.4}, {"order": "no moments", "energy_meV_per_magnetic_atom": 0}]}, "ground_state": {"method": "r²SCAN", "program": "dft", "energy_above_hull_meV_per_atom": 37}, "notes_on_the_results": {"notes": ["By their coarse meshes of k-points, the list's energies can be several meV off.", "Spins are opposed in all of the Co–Co pairs at 4.11 Å and in none at 4.13 Å. The spins form alternating (101) layers, 3.3 Å apart. Only some starts reach its moments, and DFT often gives such a metal moments that the real one lacks, so this one's may not be real.", "This is the lowest state found from 22 collinear starts. The list's distances and energies, per Co, are from rougher runs with fewer k-points, on one structure close to the final one. With the two compared states relaxed and with the full k-points, this state lies 6.5 meV per Co below the state without moments."]}}